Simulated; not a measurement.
{"formula": "LiAg2PdBr6", "space_group": "P1", "property": "effective masses", "method": {"name": "r²SCAN+rVV10 without spin–orbit coupling or phonons, as the bare bands' conductivity masses, averaged over each edge's carriers at 300 K", "program": "The DFT code and BoltzTraP2 26.3.1", "known_error": "We have no test on magnets or on bands as narrow as its holes', whose masses depend strongly on the functional, and whose real carriers often hop as small polarons."}, "notes": ["A carrier's mass is the harmonic mean over directions.", "The distance to the next band is the least at one k-point, among the states within 0.1 eV of the edge.", "The moments are held in their order, which a real crystal may have lost at 300 K. Another order, even of nearly the same energy, can halve or double a heavy mass.", "The remaining notes are on the crystal's structure and ground state.", "Without a U, the gap in r²SCAN+rVV10 of a compound with moments on an open d shell can be several times too narrow.", "r²SCAN+rVV10 can choose the wrong magnetic order, or give one to a crystal that really has none."], "caution": "Some of these results are doubtful; see the notes after them.", "values": {"electron_mass_mₑ": 1.9, "electron_masses_by_direction_mₑ": {"at 2° from [10−1]": 1.3, "at 6° from [1−11]": 1.8, "at 16° from b": 4.1}, "electron_density_of_states_mass_mₑ": 2.6, "effective_density_of_conduction_states_at_300_K_per_cm3": 1.1e+20, "distance_to_the_next_conduction_band_of_its_spin_eV": 0.13, "hole_mass_mₑ": 4.1, "hole_masses_by_direction_mₑ": {"at 9° from [1−10]": 2.7, "at 16° from [11−1]": 4.4, "at 15° from [111]": 7.3}, "hole_density_of_states_mass_mₑ": 5.0, "effective_density_of_valence_states_at_300_K_per_cm3": 2.8e+20, "distance_to_the_next_valence_band_of_its_spin_eV": 0.02}, "structure": {"cell": {"a": 6.587, "b": 6.846, "c": 6.961, "alpha": 62.75, "beta": 68.12, "gamma": 76.58}, "sites": [["Li", "1a", 0, 0, 0], ["Ag", "1a", 0.3959, 1.0015, 0.2448], ["Ag", "1a", 0.7116, 0.6709, 0.8035], ["Pd", "1a", 0.6803, 0.3382, 0.4609], ["Br", "1a", 0.422, 0.0248, 0.8456], ["Br", "1a", 0.4302, 0.6246, 0.5799], ["Br", "1a", 0.4462, 0.3728, 0.2372], ["Br", "1a", 0.9136, 0.3323, 0.6761], ["Br", "1a", 0.9217, 0.0211, 0.3804], ["Br", "1a", 0.945, 0.6238, 0.0755]], "relaxed_in": "r²SCAN+rVV10", "starting_structure": "a calculated one from the Alexandria database"}, "ground_state": {"method": "r²SCAN+rVV10", "program": "dft", "energy_above_hull_meV_per_atom": 52, "magnetic_order": "antiferromagnetic"}, "notes_on_the_results": {"notes": ["The gap of these bands, 0.42 eV, is well under HSE06's, 1.20, so their edges may be other states than the real ones, or have other shapes.", "The magnetic cell is twice as large as the crystal's primitive cell. That folds the bands, so the next band can be the same one, brought from another wavevector."]}, "run_times": {"this_property": ["r²SCAN+rVV10 single point with band energies, 6 runs (20 atoms, 90 k-points, spin-polarised): from 35 s (bands at 2 k-points) to 5.2 min (bands at 320 k-points) on 16 vCPUs (Intel Xeon), summing to 16 min.", "BoltzTraP2, band interpolation and Boltzmann transport (20 atoms, 16 bands, 554 irreducible k-points): 8 s on 4 vCPUs (Intel Xeon).", "Together these used 4.3 vCPU-hours."]}}